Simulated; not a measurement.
{"formula": "YSbS3", "space_group": "P2_1/m", "property": "infrared spectrum", "method": {"name": "r²SCAN+rVV10, from the harmonic vibrations at Γ and the Born charges, with the response to a field in r²SCAN", "program": "dft", "known_error": "In our tests of r²SCAN on 200 measured infrared and Raman lines of 41 crystals, half of the frequencies were within 1.6% and nine in ten within 7%, soft ones worst, but no intensity was compared with a measurement."}, "notes": ["By symmetry, the optical modes are 10Ag + 5Bg, seen in Raman spectra alone; and 4Au + 8Bu, seen in infrared spectra alone.", "Only a few kinds of bond are examined in naming a mode's motion, so it may also stretch others.", "The lines are at their harmonic, transverse frequencies. Stability away from Γ wasn't calculated. Intensities are areas, averaged over directions and for a mole of the formula as it's written. A relative one has the largest as 100, and is null where symmetry forbids the line. Brackets give the direction of the field that is absorbed. Only the main shares of the kinetic energy are given.", "The values leave out spin–orbit coupling.", "The remaining notes are on the crystal's structure and ground state.", "Without spin–orbit coupling, a narrow gap in r²SCAN+rVV10 of a compound of Sb, Te, Hg or Tl can be too wide as well as too narrow."], "caution": "Some of these results are doubtful; see the notes after them.", "values": {"infrared_active_lines": 12, "strongest_line_cm-1": 195, "its_intensity_km_per_mol": 774, "total_intensity_km_per_mol": 3380, "highest_polar_longitudinal_frequency_cm-1": 332, "lines": [{"frequency_cm-1": 65, "symmetry": "Au (∥ b)", "relative_intensity": 18, "raman_active": false, "kinetic_energy": "Sb 53%, Y 31%, S 16%"}, {"frequency_cm-1": 65, "symmetry": "Bg", "relative_intensity": null, "raman_active": true, "kinetic_energy": "Sb 92%"}, {"frequency_cm-1": 69, "symmetry": "Ag", "relative_intensity": null, "raman_active": true, "kinetic_energy": "Sb 62%, Y 25%"}, {"frequency_cm-1": 92, "symmetry": "Bg", "relative_intensity": null, "raman_active": true, "kinetic_energy": "Y 77%, S 22%"}, {"frequency_cm-1": 100, "symmetry": "Ag", "relative_intensity": null, "raman_active": true, "kinetic_energy": "Sb 71%, Y 18%"}, {"frequency_cm-1": 101, "symmetry": "Bu (⊥ b)", "relative_intensity": 0, "raman_active": false, "kinetic_energy": "Y 47%, Sb 40%"}, {"frequency_cm-1": 123, "symmetry": "Ag", "relative_intensity": null, "raman_active": true, "kinetic_energy": "Y 54%, S 26%, Sb 20%"}, {"frequency_cm-1": 131, "symmetry": "Bu (⊥ b)", "relative_intensity": 36, "raman_active": false, "kinetic_energy": "S 47%, Sb 44%"}, {"frequency_cm-1": 160, "symmetry": "Ag", "relative_intensity": null, "raman_active": true, "kinetic_energy": "Y 50%, S 30%, Sb 20%"}, {"frequency_cm-1": 181, "symmetry": "Au (∥ b)", "relative_intensity": 65, "raman_active": false, "kinetic_energy": "S 96%"}, {"frequency_cm-1": 182, "symmetry": "Ag", "relative_intensity": null, "raman_active": true, "kinetic_energy": "S 74%, Y 23%"}, {"frequency_cm-1": 186, "symmetry": "Bu (⊥ b)", "relative_intensity": 42, "raman_active": false, "kinetic_energy": "S 84%"}, {"frequency_cm-1": 191, "symmetry": "Bg", "relative_intensity": null, "raman_active": true, "kinetic_energy": "S 88%"}, {"frequency_cm-1": 195, "symmetry": "Au (∥ b)", "relative_intensity": 100, "raman_active": false, "kinetic_energy": "S 65%, Y 33%"}, {"frequency_cm-1": 196, "symmetry": "Bu (⊥ b)", "relative_intensity": 36, "raman_active": false, "kinetic_energy": "S 54%, Y 40%"}, {"frequency_cm-1": 218, "symmetry": "Ag", "relative_intensity": null, "raman_active": true, "kinetic_energy": "S 76%, Y 23%"}, {"frequency_cm-1": 233, "symmetry": "Bg", "relative_intensity": null, "raman_active": true, "kinetic_energy": "S 91%"}, {"frequency_cm-1": 234, "symmetry": "Bu (⊥ b)", "relative_intensity": 85, "raman_active": false, "kinetic_energy": "S 67%, Y 28%"}, {"frequency_cm-1": 238, "symmetry": "Ag", "relative_intensity": null, "raman_active": true, "kinetic_energy": "S 94%"}, {"frequency_cm-1": 244, "symmetry": "Au (∥ b)", "relative_intensity": 0, "raman_active": false, "kinetic_energy": "S 93%", "motion": "stretches Sb–S"}, {"frequency_cm-1": 255, "symmetry": "Bg", "relative_intensity": null, "raman_active": true, "kinetic_energy": "S 93%", "motion": "stretches Sb–S"}, {"frequency_cm-1": 263, "symmetry": "Ag", "relative_intensity": null, "raman_active": true, "kinetic_energy": "S 98%"}, {"frequency_cm-1": 266, "symmetry": "Bu (⊥ b)", "relative_intensity": 31, "raman_active": false, "kinetic_energy": "S 88%", "motion": "stretches Sb–S"}, {"frequency_cm-1": 284, "symmetry": "Bu (⊥ b)", "relative_intensity": 14, "raman_active": false, "kinetic_energy": "S 94%", "motion": "stretches Sb–S"}, {"frequency_cm-1": 300, "symmetry": "Bu (⊥ b)", "relative_intensity": 9, "raman_active": false, "kinetic_energy": "S 89%", "motion": "stretches Sb–S"}, {"frequency_cm-1": 301, "symmetry": "Ag", "relative_intensity": null, "raman_active": true, "kinetic_energy": "S 87%", "motion": "stretches Sb–S"}, {"frequency_cm-1": 340, "symmetry": "Ag", "relative_intensity": null, "raman_active": true, "kinetic_energy": "S 91%", "motion": "stretches Sb–S"}]}, "structure": {"cell": {"a": 7.529, "b": 3.992, "c": 7.664, "beta": 94.54}, "sites": [["Y", "2e", 0.0853, 0.25, 0.241], ["Sb", "2e", 0.4096, 0.25, 0.8234], ["S", "2e", 0.1298, 0.25, 0.6258], ["S", "2e", 0.462, 0.25, 0.3345], ["S", "2e", 0.8115, 0.25, 0.9727]], "relaxed_in": "r²SCAN+rVV10", "starting_structure": "a calculated one from the Alexandria database"}, "ground_state": {"method": "r²SCAN+rVV10", "program": "dft", "energy_above_hull_meV_per_atom": 32, "magnetic_order": "none"}, "notes_on_the_results": {"notes": ["The second strongest line, at 234 cm⁻¹, is 85% as strong as the strongest, so a small error could make them change places.", "The Born charges, as means over directions and each element's atoms, are 4.00 for Y, 4.30 for Sb and −2.77 for S. A line's dipole needn't follow from the mean Born charges, since their principal values run from 2.53 to 5.73 for Sb and from −4.02 to −0.90 for S.", "The remaining notes are on the crystal's structure and ground state.", "The crystal's relaxation moved far from the starting structure.", "The crystal's strongest bonds, judged by their lengths, formed layers before its relaxation, and now form a three-dimensional network."]}, "run_times": {"this_property": ["r²SCAN+rVV10 finite-difference Γ-point phonons with their ground state (10 atoms, 90 k-points): 67 s on 16 vCPUs (Intel Xeon).", "r²SCAN DFPT permittivity and Born charges with their ground state (10 atoms, 90 k-points, further k-points of its own for the field's response): 24 s on 16 vCPUs (AMD EPYC).", "Together these used 24 vCPU-minutes."]}}